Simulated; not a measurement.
{"formula": "Ba4As2ICl", "space_group": "P2/m", "property": "refractive index and optical absorption", "method": {"name": "r²SCAN+rVV10 by independent particles, moved to HSE06's gap, without excitons, local fields, phonons or spin–orbit coupling", "program": "dft", "known_error": "In our tests on 54 crystals with direct gaps over 1.2 eV, it missed the refractive index measured below the gap by 3% on average, while Abbe numbers were about a quarter too high, and absorption near the edge was often only half the measured."}, "notes": ["If p, d or f levels of I form a band edge, spin–orbit coupling mixes them, which can brighten a weak or forbidden transition, though not one that parity forbids, and can shrink the spread between polarisations.", "The onsets share the error of HSE06's gap. In our tests on 150 semiconductors to which it gave 1 to 4 eV, HSE06 missed the measured gap by 0.3 eV on average, and was up to about 1 eV too narrow in ionic ones.", "The remaining notes are on the crystal's structure and ground state.", "The gap in r²SCAN+rVV10 is typically 20 to 30% too narrow, by our tests."], "caution": "Some of these results are doubtful; see the notes after them.", "values": {"refractive_index_at_long_wavelengths": 2.38, "electronic_permittivity": 5.66, "refractive_index_at_589_nm": 2.73, "refractive_index_at_589_nm_by_polarisation": {"along b": 2.73, "perpendicular to the ab plane": 2.72, "along a": 2.74}, "birefringence_at_long_wavelengths": 0.021, "birefringence_at_589_nm": 0.019, "abbe_number": null, "onset_of_direct_absorption_at_1_per_μm_eV": 1.76, "onset_above_band_gap_eV": 0.1, "onset_of_direct_absorption_at_10_per_μm_eV": 2.44, "direct_absorption_at_589_nm_per_μm": 7.0, "efficiency_of_an_ideal_solar_cell_0.5_μm_thick_by_direct_absorption_percent": 26.6}, "structure": {"cell": {"a": 8.273, "b": 4.774, "c": 8.348, "beta": 109.3}, "sites": [["Ba", "2m", 0.2675, 0, 0.7858], ["Ba", "2n", 0.2454, 0.5, 0.2189], ["As", "1a", 0, 0, 0], ["As", "1e", 0.5, 0.5, 0], ["I", "1f", 0, 0.5, 0.5], ["Cl", "1g", 0.5, 0, 0.5]], "relaxed_in": "r²SCAN+rVV10", "starting_structure": "a calculated one from the Alexandria database"}, "ground_state": {"method": "r²SCAN+rVV10", "program": "dft", "energy_above_hull_meV_per_atom": 20, "magnetic_order": "none"}, "notes_on_the_results": {"notes": ["Every transition is moved up by 0.41 eV, which makes the least direct gap 1.66 eV, as in HSE06. That is also its band gap.", "The transition across r²SCAN+rVV10's least direct gap, at Γ, is weak: its Kane energy 2|p|²/m is 0.22 eV, as a mean over polarisations. The first transition at that point whose mean Kane energy is 1 eV or more lies 1.02 eV higher.", "Some polarisation reaches 1 per μm at 1.70 eV, and at 1.82 eV all of them do, a spread of 0.12 eV. The first polarisation lies along b and the last nearly perpendicular to the ab plane, 90° apart.", "Up to 9 eV, the mean ε₂, smoothed by 0.1 eV, has peaks of 4.0 at 2.8 eV, 5.8 at 4.7 eV and 6.2 at 6.5 eV.", "Light of 589 nm lies above the direct gap, so the index there is the real part of a complex one, which we haven't tested and which can change fast with the wavelength. The mean index rises by 0.0291 from 656 to 486 nm, for an Abbe number of 59.3, which doesn't count, since the crystal absorbs at or near those wavelengths.", "Sunlight (AM1.5G) offers 23.8 mA/cm² above the band gap of 1.66 eV, of which a film 500 nm thick on a mirror, with no reflection at its front, absorbs 21.3. With only the radiative loss of a perfect absorber with that gap, a film's efficiency would be 26.6%."]}, "run_times": {"this_property": ["HSE06 single point with band energies (8 atoms, 54 k-points, bands at 7 k-points): 35 s on 16 vCPUs (Intel Xeon).", "r²SCAN+rVV10 single point with independent-particle optics (8 atoms, 54 k-points, 120 bands, k·p interpolation between the k-points): 64 s on 4 vCPUs (Intel Xeon).", "r²SCAN+rVV10 single point with independent-particle optics (8 atoms, 54 k-points, 1 k-point for the optics, 35 empty bands): 42 s on 4 vCPUs (Intel Xeon).", "Together these used 16 vCPU-minutes."]}}